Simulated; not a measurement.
{"formula": "CsKCeF6", "space_group": "P-31c", "property": "orbital make-up of the electronic states", "method": {"name": "r²SCAN, with Löwdin's projections of the states", "program": "our DFT code", "known_error": "In our tests on 61 crystals, our DFT code and VASP agreed within 0.05 eV on a centre and 1 point on a share nine times in ten, but another choice of orbitals often changes a share by 10 to 60% of itself, and typically moves a centre by 0.1 eV, or by 0.3 for an early metal's d and 0.7 for a metal's p."}, "notes": ["Our DFT code projects the states on free atoms' orbitals, made orthogonal by Löwdin's method, and our own script averages over energy, so counts and shares are approximate.", "A shell's centre is the mean energy of the middle 80% of its filled states, over all its element's atoms, and its marks are the means around their 10% and 90% points. Its count includes its share of the bonds, so a formally empty shell has one too.", "What a shell has below the lowest energy that is counted, as in the 2s bands of N, O and F, is left out, so its count can be short.", "Energies are from the valence-band top, and states are counted down to −12 eV, or −17 for Cs 5p and K 3p. A shell may have gaps between its marks, so its centre is a mean and needn't be a level. Weight in a distant band can pull a mark far out, and the centre too.", "The shares of the highest filled and the lowest empty state are means over any states that are degenerate with them. Those within 0.3 eV can differ, since a flatter band nearby can outweigh that state.", "The rest of the states lies in shells that aren't named, such as most elements' outer s, or in no orbital, as between the atoms. Most metals' empty p shells aren't projected on, so their neighbours' counts and shares take in part of that weight.", "The empty d shell of Cs isn't projected on, so the other atoms' shares take in part of that weight.", "The d shell of Ce is wide enough to take in part of the neighbours' states, so its weight in the filled states can be too high.", "These states are calculated without spin–orbit coupling, which would split Ce 4f and Cs 5p.", "The remaining notes are on the crystal's structure and ground state.", "The gap of a halide in r²SCAN is typically 25 to 35% too narrow, by our tests."], "values": {"filled_shells": {"Cs 5p": {"electrons_per_atom": 6.0, "centre_eV": -3.94, "lower_mark_eV": -4.0, "upper_mark_eV": -3.1}, "K 3p": {"electrons_per_atom": 6.0, "centre_eV": -9.11, "lower_mark_eV": -9.1, "upper_mark_eV": -9.1}, "Ce 5d": {"electrons_per_atom": 1.2, "centre_eV": -1.51, "lower_mark_eV": -2.0, "upper_mark_eV": -1.3}, "Ce 4f": {"electrons_per_atom": 0.8, "centre_eV": -0.62, "lower_mark_eV": -0.9, "upper_mark_eV": -0.1}, "F 2p": {"electrons_per_atom": 5.5, "centre_eV": -0.77, "lower_mark_eV": -1.7, "upper_mark_eV": -0.1}}, "shares_within_0.3_eV_of_the_valence_band_top_percent": {"F 2p": 91, "Ce 4f": 3, "the rest": 6}, "shares_within_0.3_eV_of_the_conduction_band_bottom_percent": {"Ce 4f": 97, "F 2p": 3}, "shares_of_the_highest_filled_state_percent": {"F 2p": 87, "Ce 4f": 4, "the rest": 10}, "shares_of_the_lowest_empty_state_percent": {"Ce 4f": 100}}, "structure": {"cell": {"a": 6.671, "c": 11.44}, "sites": [["Cs", "2b", 0, 0, 0], ["K", "2c", "1/3", "2/3", 0.25], ["Ce", "2d", "2/3", "1/3", 0.25], ["F", "12i", 0.053, 0.4011, 0.6475]], "relaxed_in": "r²SCAN", "starting_structure": "a calculated one from the Alexandria database"}, "ground_state": {"method": "r²SCAN", "program": "our DFT code", "energy_above_hull_meV_per_atom": 56, "magnetic_order": "none"}, "notes_on_the_results": {"notes": ["The highest energy at which Cs 5p holds most of the states is −3.89 eV, and the next band begins 1.90 eV above that. The highest energy at which K 3p holds most of the states is −9.09 eV, and the next band begins 5.05 eV above that."]}, "run_times": {"this_property": ["Our DFT code, r²SCAN single point with density of states (18 atoms, 75 k-points, 500-point k-mesh for the density of states): 30 s on 16 vCPUs (Intel Xeon)."]}}